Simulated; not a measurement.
{"formula": "Y5Sb4", "space_group": "P6_3/mcm", "property": "Mössbauer parameters", "of": {"nucleus": "121Sb"}, "method": {"name": "r²SCAN+rVV10", "program": "dft", "known_error": "In our tests its isomer shifts missed 16 measured ones by 0.5 mm/s on average, and its quadrupole couplings missed 83 measured ones of various elements, three of them Sb's, by 10% in the median."}, "notes": ["The parameters are for atoms at rest. Velocities are for the γ ray of 37.13 keV. The coupling is eQVzz, for the ground level's tabulated quadrupole moment Q of −543 mb (Stone, IAEA, INDC(NDS)-0833, 2021). A site's number counts its element's sites in the structure's order.", "The hyperfine field rests on the calculated magnetic order, leaves out its orbital and dipolar parts, and isn't given as a value. At Sb in Pd₂MnSb it was 15% too large (Phys. Rev. C 13, OSTI 7362589).", "The isomer shift is against InSb, from the density at the nucleus by a straight line that is fitted to the measured shifts of 16 sites. In our tests that line put InSb itself at +0.47 mm/s, and not at zero. How well it ranks similar crystals hasn't been tested.", "Spin–orbit coupling is left out, which can move the gradients at and beside Sb. In our tests it moved some heavy elements' by next to nothing, and Bi's in Bi₂Se₃ by over half.", "The gradients are those of the magnetic state, whose order, uneven filling of the orbitals or slight distortion can give a site a gradient or an asymmetry that the structure's symmetry forbids."], "caution": "The crystal's structure or ground state is in some doubt; see the notes after the results.", "values": {"sites": {"Sb1": {"isomer_shift_mm_per_s": 0.73, "quadrupole_coupling_mm_per_s": -12.25, "Vzz_1e21_V_per_m2": 27.9, "asymmetry": 0, "Vzz_axis": "along c (towards a neighbouring Sb)", "contact_hyperfine_field_T": null}, "Sb2": {"isomer_shift_mm_per_s": 1.4, "quadrupole_coupling_mm_per_s": 2.08, "Vzz_1e21_V_per_m2": -4.74, "asymmetry": 0.3, "Vzz_axis": "at right angles to c (towards a neighbouring Y)", "contact_hyperfine_field_T": null}}, "mean_isomer_shift_mm_per_s": 1.23}, "structure": {"cell": {"a": 9.275, "c": 6.46}, "sites": [["Y", "4d", "1/3", "2/3", 0], ["Y", "6g", 0.2724, 0, 0.25], ["Sb", "2b", 0, 0, 0], ["Sb", "6g", 0.609, 0, 0.25]], "relaxed_in": "r²SCAN+rVV10", "starting_structure": "a calculated one from the Alexandria database"}, "ground_state": {"method": "r²SCAN+rVV10", "program": "dft", "energy_above_hull_meV_per_atom": 117, "magnetic_order": "ferromagnetic", "kind_of_order_is_decided_in_this_method": false}, "notes_on_the_results": {"notes": ["At Sb1 the calculation gives a contact hyperfine field of −5.6 T, counted as positive along the crystal's net spin moment.", "At Sb2 the calculation gives a contact hyperfine field of −4.3 T, counted as positive along the crystal's net spin moment.", "By Löwdin's projections, Sb1's valence shell holds 1.49 s and 3.73 p electrons, of which the p orbital along the axis of Vzz holds 1.07 electrons, and the two across it 1.33 each on average; Sb2's valence shell holds 1.52 s and 3.83 p electrons, of which the p orbital along the axis of Vzz holds 1.28 electrons, and the two across it 1.27 each on average. These counts move charge from anions to cations, so they compare only between sites with like neighbours, and to about 0.03 electron. In our tests such counts followed large changes of a gradient, but not always those of about 10%. In a few test crystals an s electron was worth about −19 mm/s of shift, and a p electron +1.", "The remaining notes are on the crystal's structure and ground state.", "The magnetic order is undecided, since the lowest states are too close to rank with confidence. DFT often gives a metal weak moments that the real one lacks, so this one's may not be real."]}, "run_times": {"this_property": ["r²SCAN+rVV10 single point with electric field gradients, 2 runs (18 atoms, spin-polarised): 1.8 min (216 k-points) and 3.6 min (490 k-points) on 16 vCPUs (Intel Xeon).", "r²SCAN+rVV10 single point (18 atoms, 288 k-points, spin-polarised): 2.5 min on 16 vCPUs (Intel Xeon).", "Together these used 2.1 vCPU-hours."]}}